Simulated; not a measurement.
{"formula": "BaLaMgTaO6", "space_group": "F-43m", "property": "refractive index and optical absorption", "method": {"name": "r²SCAN by independent particles, moved to HSE06's gap, without excitons, local fields, phonons or spin–orbit coupling", "program": "dft", "known_error": "In our tests on 54 crystals with direct gaps over 1.2 eV, it missed the refractive index measured below the gap by 3% on average, while Abbe numbers were about a quarter too high, and absorption near the edge was often only half the measured."}, "notes": ["r²SCAN misplaces the f levels of La, so the transitions from or to them are unreliable.", "The onsets share the error of HSE06's gap. In our tests on 35 oxides of early transition metals to which it gave over 4 eV, HSE06's gap was always wider than the measured one, mostly an edge of absorption, by 1.0 eV on average.", "The remaining notes are on the crystal's structure and ground state.", "In a wide-gap oxide of Ti, V, Nb, Ta, Mo or W, the gap in r²SCAN is typically 0 to 15% below the measured edge of absorption, by our tests."], "values": {"refractive_index_at_long_wavelengths": 2.05, "electronic_permittivity": 4.2, "refractive_index_at_589_nm": 2.09, "abbe_number": 37, "onset_of_direct_absorption_at_1_per_μm_eV": 5.22, "onset_above_band_gap_eV": 0.12, "onset_of_direct_absorption_at_10_per_μm_eV": 5.32, "direct_absorption_at_589_nm_per_μm": 0, "efficiency_of_an_ideal_solar_cell_0.5_μm_thick_by_direct_absorption_percent": 0.0}, "structure": {"cell": {"a": 8.049}, "sites": [["Ba", "4a", 0, 0, 0], ["La", "4b", 0.5, 0.5, 0.5], ["Mg", "4c", 0.25, 0.25, 0.25], ["Ta", "4d", 0.75, 0.75, 0.75], ["O", "24g", 0.5044, 0.25, 0.25]], "relaxed_in": "r²SCAN", "starting_structure": "a calculated one from the Materials Project"}, "ground_state": {"method": "r²SCAN", "program": "dft", "energy_above_hull_meV_per_atom": 58, "magnetic_order": "none"}, "notes_on_the_results": {"notes": ["Every transition is moved up by 1.36 eV, which makes the least direct gap 5.10 eV, as in HSE06. That is also its band gap.", "The transition across r²SCAN's least direct gap, at X, is forbidden or nearly so: its Kane energy 2|p|²/m is under 0.01 eV. The first transition at that point whose mean Kane energy is 1 eV or more lies 1.70 eV higher.", "Up to 12 eV, the mean ε₂, smoothed by 0.1 eV, has peaks of 2.1 at 5.6 eV, 7.2 at 7.1 eV, 6.0 at 8.2 eV and 5.1 at 10.6 eV."]}, "run_times": {"this_property": ["HSE06 single point (10 atoms, 4×4×4 k-mesh): 10 s on 16 vCPUs (AMD EPYC).", "r²SCAN single point with independent-particle optics, 2 runs (10 atoms, 5×5×5 k-mesh): 9 s (1 k-point for the optics, 40 empty bands) and 86 s (52 empty bands, k·p interpolation between the k-points) on 4 vCPUs (AMD EPYC).", "Together these used 9.0 vCPU-minutes."]}}